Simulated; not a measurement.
{"formula": "Al10Si2O19", "space_group": "Pm", "property": "dielectric response", "method": {"name": "r²SCAN perturbation theory, at 0 K", "program": "dft", "known_error": "In our tests against measurements, in r²SCAN, electronic permittivities of main-group and closed-shell compounds were typically 4% too high (65 crystals), and static ones under 20 were 4% off (85, mostly measured at room temperature)."}, "notes": ["The indices and the reflectance, at normal incidence, hold well below the gap and above the vibrations, and the polarisability is by Clausius and Mossotti's relation. A single permittivity is a mean over directions, and the single index and the reflectance follow from the mean electronic permittivity. The principal indices are listed lowest first, and the birefringence is their spread.", "Tensors have x along a and y in the plane of a and b, and a Born tensor is that of the atom at its site's listed position, with a row for each direction of the field. An element's sites are numbered in the structure's order.", "The listed frequencies are harmonic, at Γ and transverse, with each degenerate set given once. Stability away from Γ wasn't calculated.", "The static permittivity is for a cell that keeps its shape, so it leaves out any part from a piezoelectric strain.", "The remaining notes are on the crystal's structure and ground state.", "The gap in r²SCAN is typically 20 to 30% too narrow, by our tests."], "caution": "The crystal's structure or ground state is in some doubt; see the notes after the results.", "values": {"static_permittivity": 6.36, "electronic_permittivity": 2.64, "ionic_permittivity": 3.72, "refractive_index": 1.63, "principal_refractive_indices": [1.612, 1.62, 1.646], "birefringence": 0.034, "reflectance_below_the_gap": 0.057, "electronic_polarisability_Å3_per_formula_unit": 29.1, "static_permittivity_tensor": [[6.16, 0, 0.01], [0, 6.35, 0], [0.01, 0, 6.57]], "electronic_permittivity_tensor": [[2.6, 0, -0.01], [0, 2.71, 0], [-0.01, 0, 2.62]], "born_charges_e": [{"site": "Al1", "mean": 2.61, "tensor": [[2.47, 0, -0.19], [0, 2.66, 0], [-0.26, 0, 2.7]]}, {"site": "Al2", "mean": 2.64, "tensor": [[2.68, 0, 0.44], [0, 2.66, 0], [0.64, 0, 2.58]]}, {"site": "Al3", "mean": 2.65, "tensor": [[2.84, 0, -0.42], [0, 2.66, 0], [-0.21, 0, 2.46]]}, {"site": "Al4", "mean": 2.54, "tensor": [[2.32, 0, 0.32], [0, 2.66, 0], [0.31, 0, 2.64]]}, {"site": "Al5", "mean": 2.62, "tensor": [[2.82, 0, 0.32], [0, 2.64, 0], [0.24, 0, 2.4]]}, {"site": "Al6", "mean": 2.58, "tensor": [[2.44, 0, 0.17], [0, 2.69, 0], [0.11, 0, 2.6]]}, {"site": "Al7", "mean": 2.95, "tensor": [[2.1, 0, -0.1], [0, 3.17, 0], [0.05, 0, 3.58]]}, {"site": "Al8", "mean": 2.89, "tensor": [[2.92, 0, -0.15], [0, 3.19, 0], [-0.03, 0, 2.58]]}, {"site": "Al9", "mean": 3.02, "tensor": [[2.95, 0, 0.06], [0, 3.15, 0], [-0.07, 0, 2.96]]}, {"site": "Al10", "mean": 2.99, "tensor": [[3.13, 0, 0.19], [0, 3.15, 0], [0.11, 0, 2.68]]}, {"site": "Si1", "mean": 3.23, "tensor": [[2.94, 0, -0.05], [0, 3.7, 0], [-0.11, 0, 3.05]]}, {"site": "Si2", "mean": 3.22, "tensor": [[3.31, 0, -0.52], [0, 3.6, 0], [-0.62, 0, 2.73]]}, {"site": "O1", "mean": -1.84, "tensor": [[-1.38, 0, -0.29], [0, -1.91, 0], [-0.4, 0, -2.22]]}, {"site": "O2", "mean": -1.85, "tensor": [[-2.1, 0, -0.11], [0, -1.91, 0], [-0.05, 0, -1.55]]}, {"site": "O3", "mean": -1.6, "tensor": [[-2.09, 0, -0.04], [0, -1.33, 0], [-0.14, 0, -1.37]]}, {"site": "O4", "mean": -1.78, "tensor": [[-1.91, 0, -0.29], [0, -1.31, 0], [-0.35, 0, -2.11]]}, {"site": "O5", "mean": -1.82, "tensor": [[-1.45, 0, -0.34], [0, -1.94, 0], [-0.52, 0, -2.07]]}, {"site": "O6", "mean": -1.82, "tensor": [[-2.07, 0, -0.44], [0, -1.95, 0], [-0.43, 0, -1.45]]}, {"site": "O7", "mean": -1.85, "tensor": [[-2.19, 0, 0.74], [0, -1.81, 0], [0.78, 0, -1.55]]}, {"site": "O8", "mean": -1.8, "tensor": [[-2.26, 0, 0.12], [0, -1.8, 0], [0.1, 0, -1.33]]}, {"site": "O9", "mean": -1.8, "tensor": [[-2.01, 0, 0.16], [0, -1.4, 0], [0.24, 0, -1.97]]}, {"site": "O10", "mean": -1.88, "tensor": [[-1.69, 0, 0.13], [0, -1.92, 0], [0.23, 0, -2.04]]}, {"site": "O11", "mean": -1.85, "tensor": [[-2.1, 0, 0.51], [0, -1.95, 0], [0.44, 0, -1.49]]}, {"site": "O12", "mean": -1.75, "tensor": [[-1.38, 0, 0.41], [0, -1.96, 0], [0.41, 0, -1.9]]}, {"site": "O13", "mean": -1.74, "tensor": [[-1.65, 0, 0.43], [0, -1.98, 0], [0.37, 0, -1.58]]}, {"site": "O14", "mean": -1.75, "tensor": [[-1.14, 0, 0.31], [0, -2.45, 0], [0.26, 0, -1.66]]}, {"site": "O15", "mean": -1.82, "tensor": [[-1.25, 0, 0.32], [0, -2.42, 0], [0.4, 0, -1.77]]}, {"site": "O16", "mean": -1.75, "tensor": [[-1.45, 0, -0.24], [0, -1.97, 0], [-0.34, 0, -1.85]]}, {"site": "O17", "mean": -1.71, "tensor": [[-1.63, 0, -0.46], [0, -1.97, 0], [-0.37, 0, -1.54]]}, {"site": "O18", "mean": -1.77, "tensor": [[-1.36, 0, -0.41], [0, -1.99, 0], [-0.32, 0, -1.96]]}, {"site": "O19", "mean": -1.78, "tensor": [[-1.81, 0, -0.58], [0, -1.96, 0], [-0.49, 0, -1.57]]}], "infrared_active_frequencies_cm-1": [77, 92, 98, 117, 118, 147, 153, 168, 179, 183, 187, 192, 209, 209, 212, 220, 225, 229, 231, 241, 252, 257, 262, 268, 291, 299, 301, 316, 318, 319, 335, 345, 359, 366, 368, 386, 389, 406, 418, 424, 425, 440, 440, 451, 466, 480, 489, 500, 501, 516, 518, 522, 524, 533, 534, 546, 554, 571, 579, 590, 596, 643, 658, 707, 722, 734, 738, 743, 749, 753, 763, 781, 788, 798, 812, 815, 820, 834, 835, 842, 875, 877, 894, 903, 915, 942, 998, 1032, 1056, 1074], "permittivity_that_each_adds": [0.03, 0.0, 0.0, 0.0, 0.02, 0.03, 0.02, 0.02, 0.04, 0.01, 0.0, 0.01, 0.02, 0.03, 0.01, 0.0, 0.03, 0.02, 0.15, 0.0, 0.09, 0.05, 0.0, 0.0, 0.09, 0.16, 0.0, 0.06, 0.0, 0.04, 0.01, 0.05, 0.02, 0.04, 0.01, 0.0, 0.04, 0.01, 0.03, 0.01, 0.0, 0.04, 0.03, 0.01, 0.08, 0.24, 0.22, 0.05, 0.18, 0.02, 0.16, 0.19, 0.0, 0.16, 0.02, 0.1, 0.11, 0.03, 0.1, 0.01, 0.02, 0.02, 0.02, 0.02, 0.03, 0.04, 0.05, 0.04, 0.0, 0.05, 0.02, 0.04, 0.03, 0.03, 0.03, 0.03, 0.02, 0.03, 0.06, 0.03, 0.03, 0.02, 0.03, 0.04, 0.03, 0.0, 0.02, 0.0, 0.01, 0.02], "other_optical_frequencies_cm-1": [], "highest_polar_longitudinal_frequency_cm-1": 1110}, "structure": {"cell": {"a": 7.392, "b": 2.907, "c": 16.04, "beta": 90.09}, "sites": [["Al", "1a", 0, 0, 0], ["Al", "1a", 0.0256, 0, 0.2399], ["Al", "1a", 0.0871, 0, 0.5488], ["Al", "1a", 0.5062, 0, 0.5267], ["Al", "1a", 0.5989, 0, 0.9764], ["Al", "1a", 0.897, 0, 0.8201], ["Al", "1b", 0.2395, 0.5, 0.3914], ["Al", "1b", 0.2623, 0.5, 0.8842], ["Al", "1b", 0.7388, 0.5, 0.1352], ["Al", "1b", 0.7685, 0.5, 0.6535], ["Si", "1a", 0.3919, 0, 0.6997], ["Si", "1a", 0.4129, 0, 0.2333], ["O", "1a", 0.1238, 0, 0.3416], ["O", "1a", 0.1278, 0, 0.8415], ["O", "1a", 0.229, 0, 0.1821], ["O", "1a", 0.3072, 0, 0.6049], ["O", "1a", 0.3785, 0, 0.4377], ["O", "1a", 0.4217, 0, 0.9029], ["O", "1a", 0.5979, 0, 0.1801], ["O", "1a", 0.6063, 0, 0.6854], ["O", "1a", 0.8134, 0, 0.9234], ["O", "1a", 0.8714, 0, 0.0901], ["O", "1a", 0.912, 0, 0.6215], ["O", "1b", 0.0923, 0.5, 0.4908], ["O", "1b", 0.1272, 0.5, 0.9827], ["O", "1b", 0.3403, 0.5, 0.7435], ["O", "1b", 0.4198, 0.5, 0.2897], ["O", "1b", 0.5917, 0.5, 0.0359], ["O", "1b", 0.6265, 0.5, 0.5494], ["O", "1b", 0.8432, 0.5, 0.765], ["O", "1b", 0.8971, 0.5, 0.2271]], "relaxed_in": "r²SCAN", "starting_structure": "a calculated one from the Materials Project"}, "ground_state": {"method": "r²SCAN", "program": "dft", "energy_above_hull_meV_per_atom": 88, "magnetic_order": "none"}, "notes_on_the_results": {"notes": ["Of the 3.72 that the ions add to the mean permittivity, 0.24 comes from the vibration at 480 cm⁻¹ (kinetic energy 56% O and 39% Al). The lowest vibration that adds 0.1 or more is at 231 cm⁻¹ (56% O and 35% Al), and adds 0.15. The polar vibrations' mean frequency, weighted by what each adds and taken over inverse squares, is 394 cm⁻¹. That leaves out those under 168 cm⁻¹, which together add only 0.10.", "The lowest optical vibration's kinetic energy is 49% O, 34% Al and 16% Si, and the highest one's 57% O and 41% Si.", "The remaining notes are on the crystal's structure and ground state.", "Another structure of this formula, one from the Materials Project in space group Pm too but with its atoms arranged differently, lies 13 meV per atom below the crystal."]}, "run_times": {"this_property": ["r²SCAN DFPT Γ-point phonons, permittivity and Born charges with their ground state (31 atoms, 30 k-points, further k-points of its own for the field's response): 3.1 min on 16 vCPUs (Intel Xeon)."]}}